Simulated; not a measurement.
{"formula": "Cu6AuAl", "space_group": "P-6m2", "property": "orbital make-up of the electronic states", "method": {"name": "r²SCAN, with Löwdin's projections of the states", "program": "our DFT code", "known_error": "In our tests on 61 crystals, our DFT code and VASP agreed within 0.05 eV on a centre and 1 point on a share nine times in ten, but another choice of orbitals often changes a share by 10 to 60% of itself, and typically moves a centre by 0.1 eV, or by 0.3 for an early metal's d and 0.7 for a metal's p."}, "notes": ["Our DFT code projects the states on free atoms' orbitals, made orthogonal by Löwdin's method, and our own script averages over energy, so counts and shares are approximate.", "A shell's centre is the mean energy of the middle 80% of its filled states, over all its element's atoms, and its marks are the means around their 10% and 90% points. Its count includes its share of the bonds, so a formally empty shell has one too.", "Energies are from the Fermi level, and states are counted down to −12 eV, or −17 for Al 3p. A shell may have gaps between its marks, so its centre is a mean and needn't be a level. Weight in a distant band can pull a mark far out, and the centre too.", "Densities of states are of both spins, and are converged to about 5%, except beside narrow peaks and in dips. Those at the Fermi level are averaged over about 0.1 eV, so beside a steep edge they take in its tail.", "These states are calculated without spin–orbit coupling, which would split Au 5d."], "caution": "Some of these results are doubtful; see the notes after them.", "structure": {"cell": {"a": 5.24, "c": 4.244}, "sites": [["Cu", "3j", 0.5005, 0.4995, 0], ["Cu", "3k", 0.8265, 0.1735, 0.5], ["Au", "1a", 0, 0, 0], ["Al", "1d", "1/3", "2/3", 0.5]], "relaxed_in": "r²SCAN", "starting_structure": "a calculated one from the Alexandria database"}, "values": {"filled_shells": {"Cu 3d": {"electrons_per_atom": 9.8, "centre_eV": -3.1, "lower_mark_eV": -4.7, "upper_mark_eV": -2.0}, "Au 5d": {"electrons_per_atom": 9.7, "centre_eV": -5.24, "lower_mark_eV": -6.5, "upper_mark_eV": -2.3}, "Al 3p": {"electrons_per_atom": 2.8, "centre_eV": -3.92, "lower_mark_eV": -7.3, "upper_mark_eV": -0.6}}, "states_at_the_fermi_level_per_eV_per_atom": 0.26, "mean_states_per_eV_per_atom_in_ranges_from_the_fermi_level": {"−1.5 to 0 eV": 0.36, "−0.3 to 0 eV": 0.29, "0 to 0.3 eV": 0.25, "0 to 1.5 eV": 0.27}, "shares_at_the_fermi_level_percent": {"Cu 3d": 25, "Al 3p": 21, "Au 5d": 4, "the rest": 50}, "states_at_the_fermi_level_per_eV_per_atom_of_its_element": {"Cu 3d": 0.088, "Au 5d": 0.084, "Al 3p": 0.44}}, "ground_state": {"method": "r²SCAN", "program": "our DFT code", "energy_above_hull_meV_per_atom": 25, "magnetic_order": "none"}, "notes_on_the_results": {"notes": ["Within 1.5 eV of the Fermi level the density of states, per eV and atom and averaged over about 0.1 eV, is highest (0.44) at the lower end of that range. Within 1.5 eV of the Fermi level it is lowest (0.24) at +1.45 eV.", "The rest of the states lies in shells that aren't named, such as most elements' outer s, or in no orbital, as between the atoms. At the Fermi level it is so large that the named shells are a poor description. Most metals' empty p shells aren't projected on, so their neighbours' counts and shares take in part of that weight."]}, "run_times": {"this_property": ["Our DFT code, r²SCAN single point with density of states (8 atoms, 576 k-points, 3,600-point k-mesh for the density of states): 44 s on 4 vCPUs (AMD EPYC)."]}}